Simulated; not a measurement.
{"formula": "SrGeI4", "space_group": "C2/m", "property": "effective masses", "method": {"name": "r²SCAN+rVV10 without spin–orbit coupling or phonons, as the bare bands' conductivity masses, averaged over each edge's carriers at 300 K", "program": "The DFT code and BoltzTraP2 26.3.1", "known_error": "In our tests against HSE06 with spin–orbit coupling, r²SCAN's mean masses were 8% off for the electrons of 12 semiconductors and 13% off for the holes of nine, which were mostly too light."}, "notes": ["The layers lie in the bc plane.", "A carrier's mass is the harmonic mean over directions.", "The distance to the next band is the least at one k-point, among the states within 0.1 eV of the edge.", "Spin–orbit coupling on its heavy atoms can change the masses markedly.", "Coordinates of k are in the reciprocal axes of the conventional cell.", "The remaining notes are on the crystal's structure and ground state.", "The gap of a halide in r²SCAN+rVV10 is typically 25 to 35% too narrow, by our tests.", "With spin–orbit coupling a gap in r²SCAN+rVV10 is usually too narrow, so it needn't be nearer the real one than the gap without."], "values": {"electron_mass_mₑ": 0.44, "electron_masses_by_direction_mₑ": {"along b": 0.2, "at 8° from a": 0.71, "at 8° from the normal to the ab plane": 1.8}, "electron_mass_within_layers_mₑ": 0.34, "electron_density_of_states_mass_mₑ": 0.59, "effective_density_of_conduction_states_at_300_K_per_cm3": 1.1e+19, "conduction_bottom_at": "zone-boundary point k = (1, 0, 0)", "distance_to_the_next_conduction_band_eV": 0.68, "hole_mass_mₑ": 1.2, "hole_masses_by_direction_mₑ": {"along b": 0.68, "at 11° from a": 1.2, "at 11° from the normal to the ab plane": 5.5}, "hole_mass_within_layers_mₑ": 1.0, "hole_density_of_states_mass_mₑ": 3.4, "effective_density_of_valence_states_at_300_K_per_cm3": 1.6e+20, "valence_top_at": "near k = (0.05, 0.26, 0.09)", "distance_to_the_next_valence_band_eV": 0.52}, "structure": {"cell": {"a": 16.024, "b": 4.453, "c": 7.866, "beta": 120.06}, "sites": [["Sr", "2a", 0, 0, 0], ["Ge", "2d", 0, 0.5, 0.5], ["I", "4i", 0.1254, 0, 0.4802], ["I", "4i", 0.3707, 0, 0.0598]], "relaxed_in": "r²SCAN+rVV10", "starting_structure": "a calculated one from the Alexandria database"}, "ground_state": {"method": "r²SCAN+rVV10", "program": "dft", "energy_above_hull_meV_per_atom": 29, "magnetic_order": "none"}, "run_times": {"this_property": ["r²SCAN+rVV10 single point with band energies, 3 runs (6 atoms, 45 k-points): from 13 s (bands at 1 k-point) to 27 s (bands at 70 k-points) on 4 vCPUs (Intel Xeon), summing to 60 s.", "r²SCAN+rVV10 single point with band energies, 4 runs (6 atoms, 45 k-points): from 5 s (bands at 261 k-points) to 19 s (bands at 320 k-points) on 16 vCPUs, summing to 57 s.", "BoltzTraP2, band interpolation and Boltzmann transport (6 atoms, 2 bands, 602 irreducible k-points): 29 s on 4 vCPUs (AMD EPYC).", "Together these used 21 vCPU-minutes."]}}